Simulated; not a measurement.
{"material": "amorphous As₈Se₅₆Te₃₆", "family": "infrared chalcogenide glasses", "design": {"base": "Se", "second": "Te", "second_percent": 36, "third": "As", "third_percent": 8, "fourth": null, "fourth_percent": 0}, "nominal_atomic_percent": {"As": 8.0, "Se": 56.0, "Te": 36.0}, "method": "One cell of this glass. A learned potential (a NEP) made a melt of about 100 atoms at 1400 K. The DFT code then cooled it on r²SCAN+rVV10's own forces, from 1200 to 300 K at 14 K/ps under 0.3 GPa, at Γ, with large-core PAW datasets, a cutoff of 300 eV, a smearing of 0.15 eV, steps of 10 fs and a loose convergence of the electrons. It then relaxed the atoms and the volume at 0 K, with its usual datasets. One cell's values scatter about the glass's. The load was chosen to bring six trial glasses near their measured densities when a learned potential cooled them. So fast a quench leaves more disorder than a real glass has, and the composition may really crystallise or unmix. The DFT code calculated the cells in r²SCAN+rVV10 at Γ, without spin. A cell counts as relaxed if no force is over 0.15 eV/Å. A learned potential proposes how the ions follow a strain or a field, and directions in which it slides are pinned. That can leave one cell's modulus a fifth too high. The moduli are Voigt's averages, an upper bound. Neighbours are counted within 0.4 Å of the sum of their covalent radii but not across four-membered rings, and their means are over the atoms. The mean bond length averages each kind of bond's median. The formation energy is from the elements' crystals, in the same build and at the same cutoff but on their own k-meshes, with no correction. The electrons' responses are plain r²SCAN's. ε∞ and the Born charges are by perturbation theory, on a shifted 2×2×2 mesh. The spectrum is the DFT code's, of independent electrons on a 2×2×2 mesh, with the empty bands raised by HSE06's shift. Tauc's line is fitted where α is 100,000 to 400,000 per cm. The index is at 1550 nm, from that spectrum alone. The index leaves out the defects' absorption, below the Tauc gap or under 0.25 eV in r²SCAN. From that cut up to the foot of the range of Tauc's fit, or to 0.2 eV above the cut if that is higher, ε₂ is capped by a curve of Tauc's form, (1 − cut/E)², which is scaled to meet the spectrum there, so that ε₂ falls to zero with no step. That shape is a choice. The cut, and the share of ε₂ that the cap keeps, are the whole glass's. A nearly gapless cell's index can be a fifth from the others'.", "check_against_measurements": "None of these values has been checked against measurements.", "atoms_in_the_cell": {"As": 8, "Se": 56, "Te": 36}, "density_g_per_cm3": 4.817, "youngs_modulus_gpa": null, "mean_coordination": 2.12, "mean_bond_length_angstrom": 2.519, "formation_energy_ev_per_atom": 0.064, "static_dielectric_constant": 13.161, "refractive_index": 3.101, "tauc_gap_ev": null, "bulk_modulus_gpa": null, "shear_modulus_gpa": null, "electronic_dielectric_constant": 9.654, "hse06_gap_between_levels_at_gamma_ev": 1.48, "failures": [], "structure_relaxed_by_dft": {"cubic_cell_side_angstrom": 14.91, "positions_angstrom": {"As": [[6.22, 6.191, 1.927], [11.948, 6.05, 0.473], [12.491, 9.194, 7.675], [12.517, 14.092, 10.593], [4.988, 1.908, 10.681], [7.889, 13.887, 14.208], [10.187, 8.198, 10.118], [14.344, 10.404, 6.546]], "Se": [[1.128, 8.704, 6.79], [1.574, 3.391, 12.366], [0.69, 5.56, 12.001], [9.775, 10.853, 2.15], [2.484, 3.873, 8.851], [13.035, 12.008, 3.917], [9.495, 10.434, 14.78], [10.705, 0.735, 10.535], [13.585, 7.257, 8.7], [2.572, 3.449, 14.486], [4.628, 4.429, 2.523], [12.981, 0.796, 3.808], [14.212, 5.785, 5.416], [7.649, 1.649, 8.398], [8.059, 8.164, 11.2], [1.044, 13.989, 10.892], [13.654, 7.907, 14.814], [1.401, 8.064, 2.66], [6.857, 9.901, 4.506], [10.765, 5.521, 7.195], [1.054, 0.204, 14.487], [3.996, 6.397, 5.531], [13.135, 4.684, 2.017], [3.126, 10.836, 12.573], [10.928, 4.767, 10.845], [11.306, 14.718, 6.753], [14.557, 2.398, 7.109], [14.137, 8.402, 3.466], [5.847, 3.297, 8.882], [7.7, 13.033, 6.56], [8.189, 14.454, 1.62], [3.34, 12.991, 2.041], [2.67, 6.721, 11.464], [2.596, 1.027, 5.969], [4.24, 14.083, 0.188], [7.856, 6.939, 5.427], [14.766, 11.894, 8.428], [0.155, 13.051, 0.283], [7.115, 1.154, 13.543], [8.758, 4.83, 6.048], [14.254, 0.618, 11.403], [4.935, 4.302, 4.842], [8.763, 4.322, 11.671], [9.189, 4.091, 14.881], [11.568, 8.036, 12.118], [4.446, 0.921, 4.404], [5.8, 12.656, 14.004], [0.266, 0.121, 3.18], [4.908, 3.677, 14.026], [4.749, 8.093, 2.436], [4.313, 14.806, 9.542], [0.096, 3.769, 8.976], [7.059, 0.713, 11.195], [2.06, 0.188, 9.029], [3.149, 9.48, 14.428], [7.638, 11.56, 3.044]], "Te": [[8.875, 7.893, 14.78], [3.657, 11.826, 7.236], [11.155, 3.451, 8.692], [6.834, 1.685, 2.054], [7.577, 1.314, 5.847], [8.111, 10.54, 6.771], [2.794, 6.38, 8.908], [14.42, 2.011, 0.526], [11.732, 12.977, 12.877], [0.749, 3.693, 5.224], [2.912, 9.765, 5.378], [10.621, 11.174, 5.443], [4.933, 13.394, 4.012], [12.945, 3.104, 13.353], [5.384, 9.958, 0.814], [7.276, 5.862, 10.267], [5.723, 6.058, 14.233], [10.434, 2.117, 13.857], [12.018, 5.009, 4.351], [9.55, 14.237, 8.511], [8.45, 11.826, 11.361], [10.263, 1.825, 5.479], [10.251, 7.154, 2.131], [6.174, 11.573, 9.787], [4.727, 9.565, 10.928], [13.796, 8.476, 10.929], [1.175, 13.965, 5.285], [11.62, 13.806, 2.746], [11.366, 8.534, 5.375], [10.313, 10.785, 9.588], [2.1, 10.967, 9.293], [5.909, 7.21, 7.029], [0.9, 6.745, 0.45], [13.318, 10.253, 1.9], [14.159, 11.771, 13.179], [8.793, 3.555, 2.455]]}}, "notes_on_the_results": {"why_null": "Values of tauc_gap_ev that aren't known to be sound are left out. Values of youngs_modulus_gpa, bulk_modulus_gpa and shear_modulus_gpa that aren't known to be sound are left out."}, "run_times": ["melt and quench on a learned NEP in LAMMPS, and an anneal on PET-MAD-S 1.6, of which only 4 hot melts are used here, 6 runs (100 atoms): 935 to 1,056 s each on 4 vCPUs (AMD EPYC).", "r²SCAN+rVV10 dynamics in the DFT code, for one of a quench's four stages, 16 runs (100 atoms): 181 to 380 s each on one H100.", "r²SCAN+rVV10 relaxation, 4 runs (100 atoms): 770 to 959 s each on 8 vCPUs (Intel Xeon).", "r²SCAN optical spectrum and HSE06 levels in the DFT code, 4 runs (100 atoms): 134 to 381 s each on 16 vCPUs (AMD EPYC, Intel Xeon).", "r²SCAN+rVV10 elastic constants in the DFT code, with the ions' moves proposed by the learned potential PET-MAD-S 1.6, 4 runs (100 atoms): 248 to 411 s each on 16 vCPUs (AMD EPYC, Intel Xeon).", "r²SCAN response to a field in the DFT code, 4 runs (100 atoms): 25 to 38 s each on one H100.", "r²SCAN+rVV10 force constants in the DFT code, along moves proposed by the learned potential PET-MAD-S 1.6, 4 runs (100 atoms): 202 to 280 s each on 16 vCPUs (AMD EPYC, Intel Xeon)."]}